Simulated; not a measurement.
{"formula": "Hf3Al3N", "space_group": "Fd-3m", "property": "electric field gradients and quadrupole couplings", "method": {"name": "r²SCAN", "program": "dft", "known_error": "In our tests on 74 crystals, 83 quadrupole couplings of various elements lay typically 10% from the measured ones, and within 25% four times in five, though small ones can be far off."}, "notes": ["The gradients are for atoms at rest. Vzz is the tensor's principal value of largest size. A coupling is the size of eQVzz/h, for the isotope's tabulated quadrupole moment Q (Stone, IAEA, INDC(NDS)-0833, 2021). A site's number counts its element's sites in the structure's order.", "Spin–orbit coupling is left out, which can move the gradients at and beside Hf. In our tests it moved some heavy elements' by next to nothing, and Bi's in Bi₂Se₃ by over half."], "caution": "Some of these results are doubtful; see the notes after them.", "structure": {"origin_choice": 2, "cell": {"a": 12.12}, "sites": [["Hf", "48f", 0.4406, 0.125, 0.125], ["Al", "16c", 0, 0, 0], ["Al", "32e", 0.2105, 0.2105, 0.2105], ["N", "16d", 0.5, 0.5, 0.5]], "relaxed_in": "r²SCAN", "starting_structure": "a calculated one from the Alexandria database"}, "values": {"sites": {"Hf": {"Vzz_1e21_V_per_m2": -22.2, "asymmetry": 0.08, "isotope": "177Hf", "quadrupole_coupling_size_MHz": 1809, "highest_NQR_line_MHz": 387}, "Al1": {"Vzz_1e21_V_per_m2": 0.49, "asymmetry": 0.0, "Vzz_axis": "along ⟨111⟩", "isotope": "27Al", "quadrupole_coupling_size_MHz": 1.73, "highest_NQR_line_MHz": 0.519}, "Al2": {"Vzz_1e21_V_per_m2": 0.5, "asymmetry": 0.0, "Vzz_axis": "along ⟨111⟩", "isotope": "27Al", "quadrupole_coupling_size_MHz": 1.77, "highest_NQR_line_MHz": 0.531}, "N": {"Vzz_1e21_V_per_m2": -0.35, "asymmetry": 0.0, "isotope": "14N", "quadrupole_coupling_size_MHz": 0.172, "highest_NQR_line_MHz": 0.129}}}, "ground_state": {"method": "r²SCAN", "program": "dft", "energy_above_hull_meV_per_atom": 37, "magnetic_order": "none"}, "notes_on_the_results": {"notes": ["At Al1, a coarser mesh of k-points changes the gradient by 9%.", "By Löwdin's projections, Al1's p orbital along the axis of Vzz holds 0.70 electrons, and the two across it 0.81 each on average; Al2's p orbital along the axis of Vzz holds 0.77 electrons, and the two across it 0.81 each on average. These counts move charge from anions to cations, so they compare only between sites with like neighbours, and to about 0.03 electron. In our tests an imbalance of under 0.2 electron followed the gradient poorly.", "At Hf and N, a coarser mesh of k-points may change the gradient by up to a quarter, or by 0.04 × 10²¹ V/m² where it is small."]}, "run_times": {"this_property": ["r²SCAN single point with electric field gradients (28 atoms, 6×6×6 k-mesh): 11 s on 16 vCPUs (AMD EPYC).", "r²SCAN single point with electric field gradients (28 atoms, 5×5×5 k-mesh): 25 s on 4 vCPUs (AMD EPYC).", "r²SCAN single point (28 atoms, 6×6×6 k-mesh): 18 s on 16 vCPUs (AMD EPYC).", "Together these used 9.4 vCPU-minutes."]}}